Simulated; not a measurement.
{"material": "Tl(0001) on LaGaO₃(120) (orthorhombic perovskite structure)", "family": "metal films on oxides and halides", "design": {"metal": "Tl(0001)", "substrate": "LaGaO3(120)"}, "interface": "Tl(0001) on LaGaO₃(120) (orthorhombic perovskite structure)", "metal_structure": "hcp", "model": "A clean film on a clean face, at 0 K. It is strained to a common cell with at least six of its atoms to a layer, and never to a smaller one or a multiple of that, even where the two lattices match, so it usually meets the face at many different sites. The work of adhesion is the work to part them, or twice the metal's surface energy if that is less. The contact angle follows from it by the Young–Dupré equation.", "method": "r²SCAN+rVV10 with PAW at 450 eV, in the DFT code. The learned potential PET-MAD searched for the face's reconstruction and the film's placing, and DFT relaxed the lowest that it found, with the ceramic's lower half held and the film's outer layers rigid. There is no dipole correction. Each material's crystal and surface energy, and an insulator's band edges, were calculated once beforehand, and aren't among this design's timed runs.", "check_against_measurements": {"summary": "The work of adhesion was compared with published wetting, mostly read at second hand (Harding 1970, Ogino 1973, Li 1992, Gladkikh 2015, and others). Nearly all is of liquid drops, whose works were divided by 0.78, the median ratio of the liquids' measured tensions to the calculated surface energies. On 46 pairs, changes were 0.73 J/m² off, against 0.84 for predicting none, but changes of substrate alone were no better than predicting none, and Fe, Co and Ni on silica came out about 1 J/m² too low. So the least change is supported only for a change of metal. A single contact angle, fitted to all pairs, does better, at 0.60. Pairs that reacted in the laboratory were left out, though some are allowed here, such as Ti on MgO. The angle was not scored, and the height and the barrier are unchecked. Three pairs that were found later, on Y₂O₃ and BaTiO₃, were missed by 0.4 to 0.6 J/m², and leave those figures nearly as they are. Only 16 of the listed crystals were compared, so the rest are unchecked, as are films of Sb, Bi and compounds.", "properties": {"work of adhesion": {"bar": "missed, with an error in a change of 0.73 J/m² where at most 0.45 was allowed, and 73% of signs right where 80% were needed", "least_change_taken_as_resolved": "0.8 J/m²"}}, "failed": {"a work of adhesion's change between two substrates": "an error in a change of 0.68 J/m², against a bar of 0.45 and 0.60 for predicting no change"}}, "warnings": ["To fit the cell, the film is strained by over 7% in one direction, far more than a thick film would hold. The work to part is that strained film's, while the metal's surface energy, which sets the contact angle and caps the work of adhesion, is the unstrained one."], "work_of_adhesion_J_per_m2": 0.56, "work_to_part_J_per_m2": 0.56, "work_to_part_before_sides_relax_J_per_m2": 0.72, "work_to_part_by_PET_MAD_J_per_m2": 0.37, "given_back_as_sides_relax_J_per_m2": {"film": 0.09, "ceramic": 0.08}, "contact_angle_degrees": 79, "metal_surface_energy_J_per_m2": 0.47, "ceramic_surface_energy_mean_of_both_faces_J_per_m2": 1.56, "first_layer_above_highest_ceramic_atom_angstrom": 2.17, "first_layer_to_nearest_ceramic_atom": {"Tl–O": {"least_angstrom": 2.55, "mean_angstrom": 3.03, "film_atoms": 14, "film_atoms_near_the_least": 8, "near_means_within_angstrom": 0.35}, "Tl–La": {"least_angstrom": 3.41, "mean_angstrom": 3.85, "film_atoms": 14, "film_atoms_near_the_least": 6, "near_means_within_angstrom": 0.35}, "Tl–Ga": {"least_angstrom": 3.04, "mean_angstrom": 3.87, "film_atoms": 14, "film_atoms_near_the_least": 2, "near_means_within_angstrom": 0.35}}, "in_the_top_angstrom_of_a_cell_of_the_bare_face": "2 O and 1 La", "area_angstrom2": 147.9, "film_principal_strains": [0.0996, -0.0886], "angle_as_laid_between_film_shortest_in_plane_bond_and_face_shortest_repeat_degrees": 34.9, "k_mesh": [5, 1, 1], "electron_barrier_with_HSE06_edges_eV": 1.93, "ceramic_HSE06_gap_on_its_mesh_eV": 5.53, "barrier_range_over_the_middle_atoms_eV": 0.44, "barrier_definition": "The bulk's HSE06 conduction edge, lined up on the electrostatic potential at the slab's middle atoms, less the slab's r²SCAN+rVV10 Fermi level. The range is the span of those atoms' line-ups. That span is between single sites of a thin, relaxed slab, and isn't the mean's error. In 173 test designs the innermost atoms alone moved the mean by at most about 0.25 eV.", "bulk_HSE06_and_r2SCAN_edges_seconds_on_16_CPUs": 175, "crystals": ["LaGaO₃ is indexed in Pnma, with a = 5.481 Å, b = 7.755 Å, c = 5.508 Å, as DFT relaxed it. It started from the Crystallography Open Database's entry 1526869, which PET-MAD relaxed first."], "structure_relaxed_by_PET_MAD": {"cell_angstrom": [[0.0, 5.508, 0.0], [-26.856, 0.0, 0.0], [0.0, 0.0, 31.178]], "elements": ["O", "O", "O", "O", "La", "La", "O", "O", "Ga", "Ga", "Ga", "Ga", "O", "O", "La", "La", "O", "O", "O", "O", "O", "O", "O", "O", "La", "La", "O", "O", "Ga", "Ga", "Ga", "Ga", "O", "O", "La", "La", "O", "O", "O", "O", "O", "O", "O", "O", "La", "La", "O", "O", "Ga", "Ga", "Ga", "Ga", "O", "O", "La", "La", "O", "O", "O", "O", "O", "O", "O", "O", "La", "La", "O", "O", "Ga", "Ga", "Ga", "Ga", "O", "O", "La", "La", "O", "O", "O", "O", "O", "O", "O", "O", "La", "La", "O", "O", "Ga", "Ga", "Ga", "Ga", "O", "O", "La", "La", "O", "O", "O", "O", "O", "O", "O", "O", "La", "La", "O", "O", "Ga", "Ga", "Ga", "Ga", "O", "O", "La", "La", "O", "O", "O", "O", "Tl", "Tl", "Tl", "Tl", "Tl", "Tl", "Tl", "Tl", "Tl", "Tl", "Tl", "Tl", "Tl", "Tl", "Tl", "Tl", "Tl", "Tl", "Tl", "Tl", "Tl", "Tl", "Tl", "Tl", "Tl", "Tl", "Tl", "Tl", "Tl", "Tl", "Tl", "Tl", "Tl", "Tl", "Tl", "Tl", "Tl", "Tl", "Tl", "Tl", "Tl", "Tl", "Tl", "Tl", "Tl", "Tl", "Tl", "Tl", "Tl", "Tl", "Tl", "Tl", "Tl", "Tl", "Tl", "Tl"], "positions_angstrom": [[-12.5, 0.548, 5.5], [-25.928, 0.548, 5.5], [-5.732, 4.667, 5.714], [-19.16, 4.667, 5.714], [-1.047, 5.444, 6.384], [-14.475, 5.444, 6.384], [-7.574, 2.326, 6.558], [-21.003, 2.326, 6.558], [-11.152, 5.506, 6.522], [-24.58, 5.506, 6.522], [-4.421, 0.019, 6.577], [-17.849, 0.019, 6.577], [-0.87, 3.146, 6.55], [-14.298, 3.146, 6.55], [-7.69, 0.042, 6.486], [-21.118, 0.042, 6.486], [-3.196, 1.364, 6.61], [-16.624, 1.364, 6.61], [-9.814, 4.277, 6.776], [-23.242, 4.277, 6.776], [-10.318, 1.453, 7.332], [-23.746, 1.453, 7.332], [-3.433, 4.195, 7.437], [-16.861, 4.195, 7.437], [-12.398, 2.671, 7.899], [-25.826, 2.671, 7.899], [-5.589, 0.497, 8.012], [-19.017, 0.497, 8.012], [-2.248, 2.703, 7.809], [-15.676, 2.703, 7.809], [-8.956, 2.759, 7.796], [-22.384, 2.759, 7.796], [-12.283, 5.054, 8.016], [-25.711, 5.054, 8.016], [-5.59, 2.873, 7.903], [-19.018, 2.873, 7.903], [-1.051, 1.226, 8.467], [-14.479, 1.226, 8.467], [-7.623, 4.105, 8.588], [-21.051, 4.105, 8.588], [-8.114, 1.268, 8.983], [-21.542, 1.268, 8.983], [-1.228, 4.042, 9.093], [-14.656, 4.042, 9.093], [-10.095, 0.018, 9.54], [-23.523, 0.018, 9.54], [-3.394, 2.343, 9.405], [-16.822, 2.343, 9.405], [-6.724, 0.02, 9.611], [-20.152, 0.02, 9.611], [-0.018, 5.489, 9.59], [-13.446, 5.489, 9.59], [-10.064, 3.145, 9.445], [-23.492, 3.145, 9.445], [-3.258, 5.47, 9.649], [-16.686, 5.47, 9.649], [-12.252, 1.498, 10.022], [-25.68, 1.498, 10.022], [-5.337, 4.251, 10.165], [-18.765, 4.251, 10.165], [-5.844, 1.481, 10.616], [-19.276, 1.483, 10.604], [-12.384, 4.227, 10.686], [-25.808, 4.221, 10.696], [-7.953, 2.718, 10.988], [-21.389, 2.718, 10.978], [-1.114, 0.372, 11.222], [-14.544, 0.374, 11.224], [-11.188, 2.724, 11.068], [-24.618, 2.718, 11.08], [-4.468, 2.783, 11.057], [-17.896, 2.782, 11.051], [-7.79, 5.113, 11.259], [-21.209, 5.112, 11.277], [-1.106, 2.768, 11.085], [-14.533, 2.772, 11.093], [-9.979, 1.29, 11.602], [-23.392, 1.284, 11.583], [-3.112, 4.041, 11.687], [-16.531, 4.03, 11.705], [-3.524, 1.371, 12.102], [-16.968, 1.364, 12.089], [-10.129, 3.981, 12.187], [-23.542, 3.97, 12.208], [-5.604, 0.126, 12.76], [-19.041, 0.134, 12.738], [-12.322, 2.277, 12.691], [-25.734, 2.251, 12.708], [-2.23, -0.005, 12.846], [-15.666, 0.009, 12.861], [-8.934, 5.466, 12.84], [-22.382, 5.482, 12.839], [-5.543, 3.258, 12.733], [-18.994, 3.263, 12.708], [-12.245, 5.392, 12.793], [-25.683, 5.368, 12.83], [-7.808, 1.502, 13.233], [-21.232, 1.514, 13.237], [-0.966, 4.098, 13.294], [-14.365, 4.149, 13.334], [-1.31, 1.417, 13.964], [-14.771, 1.454, 13.917], [-7.944, 4.173, 14.037], [-21.372, 4.208, 14.11], [-3.436, 2.786, 14.165], [-16.877, 2.811, 14.16], [-10.3, 0.357, 14.158], [-23.722, 0.391, 14.162], [-6.758, 2.774, 14.118], [-20.196, 2.797, 14.098], [-0.038, 2.736, 14.157], [-13.478, 2.732, 14.155], [-3.56, 5.106, 14.169], [-17.047, 5.126, 14.155], [-10.073, 2.685, 14.226], [-23.519, 2.69, 14.266], [-5.485, 1.749, 14.919], [-18.912, 1.86, 14.976], [-12.133, 3.477, 15.098], [-25.554, 3.652, 14.981], [-27.305, 8.115, 17.461], [-25.181, 5.312, 16.993], [-31.017, 8.249, 17.671], [-29.231, 5.439, 16.736], [-34.896, 8.293, 17.447], [-32.928, 5.61, 16.927], [-38.726, 8.246, 17.553], [-36.787, 5.516, 16.958], [-42.404, 8.266, 17.516], [-40.552, 5.483, 17.041], [-46.285, 8.262, 17.481], [-44.352, 5.536, 16.885], [-49.947, 8.161, 17.749], [-48.239, 5.423, 16.749], [-27.202, 5.475, 20.037], [-25.291, 8.262, 20.152], [-31.016, 5.478, 20.059], [-29.071, 8.237, 20.285], [-34.842, 5.453, 20.053], [-32.982, 8.221, 20.196], [-38.672, 5.424, 20.118], [-36.722, 8.188, 20.233], [-42.499, 5.5, 20.053], [-40.611, 8.211, 20.246], [-46.328, 5.564, 20.04], [-44.379, 8.293, 20.198], [-50.172, 5.518, 20.085], [-48.195, 8.315, 20.323], [-27.165, 7.795, 22.92], [-25.246, 5.041, 22.92], [-31.001, 7.795, 22.92], [-29.083, 5.041, 22.92], [-34.838, 7.795, 22.92], [-32.92, 5.041, 22.92], [-38.674, 7.795, 22.92], [-36.756, 5.041, 22.92], [-42.511, 7.795, 22.92], [-40.593, 5.041, 22.92], [-46.348, 7.795, 22.92], [-44.429, 5.041, 22.92], [-50.184, 7.795, 22.92], [-48.266, 5.041, 22.92], [-27.165, 4.123, 25.678], [-25.246, 6.877, 25.678], [-31.001, 4.123, 25.678], [-29.083, 6.877, 25.678], [-34.838, 4.123, 25.678], [-32.92, 6.877, 25.678], [-38.674, 4.123, 25.678], [-36.756, 6.877, 25.678], [-42.511, 4.123, 25.678], [-40.593, 6.877, 25.678], [-46.348, 4.123, 25.678], [-44.429, 6.877, 25.678], [-50.184, 4.123, 25.678], [-48.266, 6.877, 25.678]]}, "structure_relaxed_by_DFT": {"cell_angstrom": [[0.0, 5.508, 0.0], [-26.856, 0.0, 0.0], [0.0, 0.0, 31.178]], "elements": ["O", "O", "O", "O", "La", "La", "O", "O", "Ga", "Ga", "Ga", "Ga", "O", "O", "La", "La", "O", "O", "O", "O", "O", "O", "O", "O", "La", "La", "O", "O", "Ga", "Ga", "Ga", "Ga", "O", "O", "La", "La", "O", "O", "O", "O", "O", "O", "O", "O", "La", "La", "O", "O", "Ga", "Ga", "Ga", "Ga", "O", "O", "La", "La", "O", "O", "O", "O", "O", "O", "O", "O", "La", "La", "O", "O", "Ga", "Ga", "Ga", "Ga", "O", "O", "La", "La", "O", "O", "O", "O", "O", "O", "O", "O", "La", "La", "O", "O", "Ga", "Ga", "Ga", "Ga", "O", "O", "La", "La", "O", "O", "O", "O", "O", "O", "O", "O", "La", "La", "O", "O", "Ga", "Ga", "Ga", "Ga", "O", "O", "La", "La", "O", "O", "O", "O", "Tl", "Tl", "Tl", "Tl", "Tl", "Tl", "Tl", "Tl", "Tl", "Tl", "Tl", "Tl", "Tl", "Tl", "Tl", "Tl", "Tl", "Tl", "Tl", "Tl", "Tl", "Tl", "Tl", "Tl", "Tl", "Tl", "Tl", "Tl", "Tl", "Tl", "Tl", "Tl", "Tl", "Tl", "Tl", "Tl", "Tl", "Tl", "Tl", "Tl", "Tl", "Tl", "Tl", "Tl", "Tl", "Tl", "Tl", "Tl", "Tl", "Tl", "Tl", "Tl", "Tl", "Tl", "Tl", "Tl"], "positions_angstrom": [[-12.5, 0.548, 5.5], [-25.928, 0.548, 5.5], [-5.732, 4.667, 5.714], [-19.16, 4.667, 5.714], [-1.047, 5.444, 6.384], [-14.475, 5.444, 6.384], [-7.574, 2.326, 6.558], [-21.003, 2.326, 6.558], [-11.152, 5.506, 6.522], [-24.58, 5.506, 6.522], [-4.421, 0.019, 6.577], [-17.849, 0.019, 6.577], [-0.87, 3.146, 6.55], [-14.298, 3.146, 6.55], [-7.69, 0.042, 6.486], [-21.118, 0.042, 6.486], [-3.196, 1.364, 6.61], [-16.624, 1.364, 6.61], [-9.814, 4.277, 6.776], [-23.242, 4.277, 6.776], [-10.318, 1.453, 7.332], [-23.746, 1.453, 7.332], [-3.433, 4.195, 7.437], [-16.861, 4.195, 7.437], [-12.398, 2.671, 7.899], [-25.826, 2.671, 7.899], [-5.589, 0.497, 8.012], [-19.017, 0.497, 8.012], [-2.248, 2.703, 7.809], [-15.676, 2.703, 7.809], [-8.956, 2.759, 7.796], [-22.384, 2.759, 7.796], [-12.283, 5.054, 8.016], [-25.711, 5.054, 8.016], [-5.59, 2.873, 7.903], [-19.018, 2.873, 7.903], [-1.051, 1.226, 8.467], [-14.479, 1.226, 8.467], [-7.623, 4.105, 8.588], [-21.051, 4.105, 8.588], [-8.114, 1.268, 8.983], [-21.542, 1.268, 8.983], [-1.228, 4.042, 9.093], [-14.656, 4.042, 9.093], [-10.095, 0.018, 9.54], [-23.523, 0.018, 9.54], [-3.394, 2.343, 9.405], [-16.822, 2.343, 9.405], [-6.724, 0.02, 9.611], [-20.152, 0.02, 9.611], [-0.018, 5.489, 9.59], [-13.446, 5.489, 9.59], [-10.064, 3.145, 9.445], [-23.492, 3.145, 9.445], [-3.258, 5.47, 9.649], [-16.686, 5.47, 9.649], [-12.252, 1.498, 10.022], [-25.68, 1.498, 10.022], [-5.337, 4.251, 10.165], [-18.765, 4.251, 10.165], [-5.857, 1.49, 10.586], [-19.27, 1.487, 10.584], [-12.376, 4.228, 10.674], [-25.798, 4.228, 10.681], [-7.934, 2.73, 11.008], [-21.368, 2.734, 10.988], [-1.134, 0.374, 11.174], [-14.555, 0.381, 11.19], [-11.183, 2.724, 11.077], [-24.616, 2.727, 11.086], [-4.468, 2.777, 11.056], [-17.894, 2.784, 11.058], [-7.805, 5.11, 11.229], [-21.217, 5.114, 11.237], [-1.08, 2.758, 11.129], [-14.522, 2.76, 11.1], [-9.968, 1.283, 11.562], [-23.383, 1.292, 11.546], [-3.098, 4.027, 11.665], [-16.524, 4.044, 11.655], [-3.55, 1.343, 12.062], [-16.951, 1.368, 12.078], [-10.126, 3.982, 12.193], [-23.518, 3.985, 12.174], [-5.604, 0.121, 12.76], [-19.034, 0.13, 12.754], [-12.33, 2.257, 12.663], [-25.73, 2.274, 12.71], [-2.226, -0.008, 12.817], [-15.66, -0.002, 12.83], [-8.936, 5.485, 12.817], [-22.374, 5.5, 12.797], [-5.56, 3.259, 12.701], [-18.986, 3.272, 12.683], [-12.235, 5.387, 12.812], [-25.672, 5.396, 12.828], [-7.794, 1.503, 13.204], [-21.213, 1.517, 13.187], [-0.943, 4.131, 13.279], [-14.376, 4.133, 13.274], [-1.319, 1.472, 13.787], [-14.742, 1.45, 13.888], [-7.935, 4.176, 13.984], [-21.327, 4.205, 14.04], [-3.413, 2.776, 14.141], [-16.851, 2.783, 14.16], [-10.27, 0.41, 14.142], [-23.668, 0.428, 14.13], [-6.753, 2.772, 14.117], [-20.17, 2.776, 14.084], [-0.034, 2.78, 14.214], [-13.466, 2.75, 14.13], [-3.553, 5.089, 14.141], [-17.011, 5.089, 14.126], [-10.051, 2.721, 14.258], [-23.499, 2.72, 14.236], [-5.463, 1.706, 14.834], [-18.878, 1.717, 14.813], [-12.124, 3.673, 14.914], [-25.485, 3.821, 14.828], [-27.309, 8.122, 17.223], [-25.252, 5.364, 16.849], [-31.032, 8.131, 17.524], [-29.196, 5.395, 16.632], [-34.815, 8.142, 17.302], [-32.873, 5.47, 16.76], [-38.672, 8.122, 17.443], [-36.746, 5.422, 16.857], [-42.417, 8.12, 17.418], [-40.543, 5.342, 16.827], [-46.371, 8.189, 17.343], [-44.415, 5.462, 16.797], [-50.117, 8.213, 17.638], [-48.316, 5.422, 16.586], [-27.225, 5.56, 19.689], [-25.374, 8.33, 19.9], [-31.011, 5.464, 19.76], [-29.036, 8.291, 19.964], [-34.822, 5.405, 19.736], [-32.978, 8.2, 19.964], [-38.653, 5.38, 19.8], [-36.696, 8.13, 19.962], [-42.503, 5.461, 19.752], [-40.587, 8.149, 19.987], [-46.346, 5.583, 19.713], [-44.421, 8.301, 19.927], [-50.178, 5.594, 19.767], [-48.204, 8.391, 20.041], [-27.161, 7.875, 22.533], [-25.243, 5.121, 22.533], [-30.998, 7.875, 22.533], [-29.079, 5.121, 22.533], [-34.834, 7.875, 22.533], [-32.916, 5.121, 22.533], [-38.671, 7.875, 22.533], [-36.752, 5.121, 22.533], [-42.507, 7.875, 22.533], [-40.589, 5.121, 22.533], [-46.344, 7.875, 22.533], [-44.426, 5.121, 22.533], [-50.18, 7.875, 22.533], [-48.262, 5.121, 22.533], [-27.161, 4.203, 25.292], [-25.243, 6.957, 25.292], [-30.998, 4.203, 25.292], [-29.079, 6.957, 25.292], [-34.834, 4.203, 25.292], [-32.916, 6.957, 25.292], [-38.671, 4.203, 25.292], [-36.752, 6.957, 25.292], [-42.507, 4.203, 25.292], [-40.589, 6.957, 25.292], [-46.344, 4.203, 25.292], [-44.426, 6.957, 25.292], [-50.18, 4.203, 25.292], [-48.262, 6.957, 25.292]]}, "run_times": ["search of a film's placings with PET-MAD (176 atoms): 107 s on 16 vCPUs (Intel Xeon).", "r²SCAN+rVV10 relaxation of a slab, 5 runs (56 to 176 atoms): 98 to 1,095 s each on 16 vCPUs (AMD EPYC, Intel Xeon).", "r²SCAN+rVV10 levels of a slab (176 atoms): 163 s on 16 vCPUs (AMD EPYC)."]}